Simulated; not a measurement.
{"material": "Hf₄CuSi₄ on c-BN(110)", "family": "contacts to nitride semiconductors", "design": {"semiconductor": "c-BN", "face": "(110)", "contact": "Hf4CuSi4"}, "name": "Hf₄CuSi₄ on c-BN(110)", "semiconductor": "c-BN", "semiconductor_face": "(110)", "contact": "Hf4CuSi4", "contact_structure": "relaxed from COD 7213544", "contact_space_group": "C2/m", "spin": "none, so any magnetic order is left out", "terminating_element": null, "segregated_element": null, "method": "Periodic cells of alternating semiconductor and contact, each with two interfaces and its own orientation of the contact, which takes the strain. The learned potential PET-MAD chose each cell's endings and arrangement. Our DFT code then relaxed all but the semiconductor's middle in r²SCAN (PAW, 480 eV). A barrier joins r²SCAN's Fermi level to the bulk's HSE06 band edges through the electrostatic potential in that middle, with spin–orbit coupling in the valence edge. It and the interface energy are means of the cell's two interfaces. The interface energy is against the bulk semiconductor and the strained contact, whose strain energy is the learned potential's, at the chemical potentials given, which are in the middle of any range that is left free, and against the pure element for any added atoms. That with no reservoir has each cell at the potentials that favour it least, of those that the two crystals allow. A relaxation has settled once its forces are under 0.12 eV/Å and the next step promises under 0.03 eV, or once they are under 0.35 eV/Å and two steps have gained under 0.03 eV.", "check_against_measurements": {"summary": "This method failed its comparison with measurements on such contacts. Against published electron barriers of 13 contacts on GaN and AlN, it was 1.16 eV off (root mean square), though studies of n-type and p-type layers differ by more than that among themselves. Within one study, the difference between two contacts was 1.00 eV off, which is worse than the 0.42 eV of predicting none. AlGaN₂, BN, most compounds and interface energies are unchecked. That comparison came before the search was made to favour stoichiometric faces, and a rerun of most of its cases was still worse than predicting none. The calculated gaps of GaN and AlN are 3.15 and 5.61 eV, against a measured 3.43 (Liu et al., MRS Proceedings) and 6.02 (Physical Review B 82, 075208, 2010). So these values are this method's, and aren't known to be a real contact's.", "properties": {}}, "notes": ["with one cell, the barrier is that of the arrangement found, and another search could give a different one", "every interface is clean and at 0 K; the search lets the outer 3 to 4 Å of each crystal mix, which for a reactive metal can take up most or all of the contact, as that may be only 11 Å thick", "the search is short and can miss the lowest arrangement, and the barriers have no image lowering or band bending", "the k-mesh is shifted to leave out the zone's centre, so states at a band's very edge aren't sampled; a negative barrier means that the Fermi level lies in the band, and its size is rough", "VASP supplied the band edges' small steps from the k-mesh to the true extrema, and the spin–orbit shift", "in choosing the cells, any more or less N than a stoichiometric face has was priced at whichever end of the semiconductor's range of chemical potentials favours it least"], "electron_barrier_eV": 2.93, "hole_barrier_eV": 2.85, "hse06_band_gap_eV": 5.78, "interface_energy_J_per_m2": 2.71, "interface_energy_with_no_reservoir_J_per_m2": 3.75, "values_are": "means over the cells", "cells_without_a_result": 0, "barrier_standard_error_eV": 0.27, "barrier_standard_error_is": "from the 0.27 eV by which such a contact's cells usually scatter", "chemical_potentials_against_the_elements_eV": {"B": -1.32, "N": -1.32, "Hf": -0.6, "Cu": -2.38, "Si": -0.6}, "cells": [{"contact_face": "(001)", "contact_strains_percent": [3.8, -1.6], "area_angstrom2": 36.9, "formula": "B64Cu2Hf16N64Si16", "electron_barrier_eV": 2.93, "hole_barrier_eV": 2.85, "interface_energy_J_per_m2": 2.71, "rough_electron_barriers_at_the_semiconductors_upper_and_lower_faces_from_the_field_in_its_middle_eV": [2.83, 3.02], "k_mesh": [6, 4, 1], "largest_force_eV_per_angstrom": 0.259, "relaxation_settled": true, "thickest_mixed_layer_angstrom": 0.0, "contact_atoms": 34, "contact_atoms_over_3.6_angstrom_from_the_semiconductors": 26, "structure_from_the_learned_potential": {"lattice_angstrom": [[-5.11, 0.0, 0.0], [-2.555, -7.227, 0.0], [0.096, 1.106, 36.765]], "species": ["Hf", "Hf", "Si", "Si", "Hf", "Si", "Hf", "Si", "N", "B", "N", "B", "N", "N", "B", "B", "N", "B", "N", "B", "N", "B", "N", "B", "N", "B", "N", "N", "B", "B", "N", "B", "B", "B", "B", "N", "N", "B", "N", "N", "B", "N", "B", "N", "B", "N", "B", "N", "N", "N", "N", "N", "B", "B", "B", "B", "N", "N", "N", "N", "B", "B", "B", "B", "N", "N", "N", "N", "B", "B", "B", "B", "N", "N", "N", "N", "B", "B", "B", "B", "N", "N", "N", "N", "B", "B", "B", "B", "N", "N", "N", "N", "B", "B", "B", "B", "N", "N", "B", "B", "N", "B", "N", "B", "N", "B", "N", "N", "B", "B", "B", "N", "B", "B", "N", "B", "N", "B", "N", "N", "N", "B", "B", "B", "B", "N", "N", "N", "B", "B", "N", "B", "N", "N", "N", "B", "Si", "Hf", "Si", "Hf", "Si", "Hf", "Hf", "Si", "Si", "Si", "Hf", "Hf", "Hf", "Hf", "Si", "Si", "Cu", "Cu", "Si", "Si", "Hf", "Hf", "Hf", "Hf", "Si", "Si"], "cartesian_positions_angstrom": [[-2.527, -4.996, -13.411], [-1.258, -1.424, -13.323], [-5.191, -6.086, -13.391], [-3.859, -2.406, -13.342], [-5.12, -4.091, -11.652], [-3.752, -6.521, -11.536], [-3.797, -0.468, -11.46], [-2.573, -3.304, -11.232], [-5.078, -0.998, -9.575], [-3.84, -5.391, -9.575], [-5.118, -4.539, -9.541], [-1.293, -1.704, -9.483], [-2.562, -4.526, -9.545], [-2.585, -0.936, -9.512], [-6.396, -5.303, -9.457], [-3.814, -1.78, -9.388], [-3.829, -6.353, -8.334], [-5.108, -0.015, -8.312], [-6.398, -6.343, -8.329], [-5.116, -7.221, -8.3], [-1.283, -2.731, -8.322], [-5.112, -3.632, -8.285], [-3.833, -2.769, -8.264], [-2.559, -3.634, -8.277], [-5.112, -0.911, -7.03], [-3.831, -5.434, -7.018], [-5.117, -4.538, -7.02], [-2.565, -0.903, -7.021], [-1.283, -1.803, -7.007], [-6.391, -5.43, -6.999], [-2.552, -4.534, -7.015], [-3.837, -1.809, -6.995], [-2.549, -7.231, -5.74], [-5.111, -3.615, -5.745], [-5.109, -7.229, -5.736], [-3.83, -6.332, -5.752], [-6.385, -6.326, -5.746], [-2.551, -3.616, -5.735], [-1.277, -2.715, -5.755], [-3.831, -2.711, -5.745], [-6.391, -5.423, -4.46], [-5.107, -0.906, -4.469], [-3.827, -5.419, -4.466], [-2.559, -0.908, -4.469], [-1.276, -1.808, -4.47], [-5.114, -4.518, -4.477], [-3.832, -1.813, -4.455], [-2.551, -4.513, -4.468], [-6.387, -6.323, -3.194], [-3.832, -6.323, -3.194], [-3.832, -2.71, -3.194], [-1.278, -2.71, -3.194], [-5.11, -3.613, -3.194], [-2.555, -3.613, -3.194], [-2.555, 0.0, -3.194], [0.0, 0.0, -3.194], [-5.11, -4.517, -1.916], [-2.555, -4.517, -1.916], [-2.555, -0.903, -1.916], [-5.11, -0.903, -1.916], [-3.832, -1.807, -1.916], [-1.278, -1.807, -1.916], [-3.832, -5.42, -1.916], [-6.387, -5.42, -1.916], [-3.832, -2.71, -0.639], [-1.278, -2.71, -0.639], [-3.832, -6.323, -0.639], [-6.387, -6.323, -0.639], [-2.555, 0.0, -0.639], [0.0, 0.0, -0.639], [-2.555, -3.613, -0.639], [-5.11, -3.613, -0.639], [-2.555, -0.903, 0.639], [-5.11, -0.903, 0.639], [-2.555, -4.517, 0.639], [-5.11, -4.517, 0.639], [-3.832, -5.42, 0.639], [-6.387, -5.42, 0.639], [-1.278, -1.807, 0.639], [-3.832, -1.807, 0.639], [-3.832, -6.323, 1.916], [-6.387, -6.323, 1.916], [-1.278, -2.71, 1.916], [-3.832, -2.71, 1.916], [-2.555, -3.613, 1.916], [-5.11, -3.613, 1.916], [0.0, 0.0, 1.916], [-2.555, 0.0, 1.916], [-2.555, -4.517, 3.194], [-5.11, -4.517, 3.194], [-5.11, -0.903, 3.194], [-2.555, -0.903, 3.194], [-1.278, -1.807, 3.194], [-3.832, -1.807, 3.194], [-6.387, -5.42, 3.194], [-3.832, -5.42, 3.194], [-3.832, -6.328, 4.467], [-6.384, -6.324, 4.466], [-5.105, -3.612, 4.454], [-5.109, -7.225, 4.458], [-3.836, -2.708, 4.467], [-2.55, -7.223, 4.462], [-1.27, -2.712, 4.465], [-2.555, -3.605, 4.472], [-5.11, -4.52, 5.725], [-3.83, -5.421, 5.731], [-5.112, -0.903, 5.741], [-2.556, -0.906, 5.739], [-3.835, -1.799, 5.728], [-1.276, -1.8, 5.727], [-6.387, -5.421, 5.736], [-2.554, -4.52, 5.754], [-5.11, -3.618, 6.96], [-2.552, -7.231, 6.998], [-3.828, -6.329, 7.01], [-5.106, -7.235, 6.999], [-1.27, -2.706, 7.008], [-2.549, -3.608, 7.016], [-3.836, -2.707, 7.015], [-6.387, -6.332, 7.022], [-5.107, -4.567, 8.263], [-3.816, -5.407, 8.286], [-1.259, -1.8, 8.298], [-6.396, -5.423, 8.299], [-3.832, -1.794, 8.301], [-5.101, -0.92, 8.31], [-2.546, -4.522, 8.328], [-2.551, -0.947, 8.324], [-5.095, -3.485, 9.245], [-5.093, -7.11, 9.442], [-3.844, -6.323, 9.472], [-2.587, -7.122, 9.477], [-1.212, -2.765, 9.544], [-3.868, -2.754, 9.552], [-6.388, -6.361, 9.558], [-2.535, -3.544, 9.584], [-1.286, -0.183, 11.521], [-5.103, -2.63, 11.553], [-2.634, -3.996, 11.694], [-6.378, -6.496, 11.711], [-6.251, -4.388, 13.456], [-2.54, -1.843, 13.459], [-3.834, -5.502, 13.508], [-5.026, -0.834, 13.537], [-1.349, -0.272, 15.355], [-2.609, -3.861, 15.318], [-6.36, -6.447, 15.372], [-5.069, -2.838, 15.387], [-2.541, -1.858, 17.175], [-3.818, -5.457, 17.164], [-5.117, -0.787, 17.265], [-6.401, -4.398, 17.256], [-5.051, -2.882, 18.451], [-6.321, -6.491, 18.445], [-3.695, -1.362, 19.627], [-4.972, -4.975, 19.637], [-1.167, -0.301, 19.717], [-2.442, -3.915, 19.733], [-5.01, -2.905, 21.519], [-6.303, -6.554, 21.513], [-2.371, -1.867, 21.553], [-3.647, -5.534, 21.556]]}, "structure_relaxed_in_r2scan": {"lattice_angstrom": [[-5.11, 0.0, 0.0], [-2.555, -7.227, 0.0], [0.062, 1.094, 36.829]], "species": ["Hf", "Hf", "Si", "Si", "Hf", "Si", "Hf", "Si", "N", "B", "N", "B", "N", "N", "B", "B", "N", "B", "N", "B", "N", "B", "N", "B", "N", "B", "N", "N", "B", "B", "N", "B", "B", "B", "B", "N", "N", "B", "N", "N", "B", "N", "B", "N", "B", "N", "B", "N", "N", "N", "N", "N", "B", "B", "B", "B", "N", "N", "N", "N", "B", "B", "B", "B", "N", "N", "N", "N", "B", "B", "B", "B", "N", "N", "N", "N", "B", "B", "B", "B", "N", "N", "N", "N", "B", "B", "B", "B", "N", "N", "N", "N", "B", "B", "B", "B", "N", "N", "B", "B", "N", "B", "N", "B", "N", "B", "N", "N", "B", "B", "B", "N", "B", "B", "N", "B", "N", "B", "N", "N", "N", "B", "B", "B", "B", "N", "N", "N", "B", "B", "N", "B", "N", "N", "N", "B", "Si", "Hf", "Si", "Hf", "Si", "Hf", "Hf", "Si", "Si", "Si", "Hf", "Hf", "Hf", "Hf", "Si", "Si", "Cu", "Cu", "Si", "Si", "Hf", "Hf", "Hf", "Hf", "Si", "Si"], "cartesian_positions_angstrom": [[-2.532, -4.937, -13.399], [-1.28, -1.387, -13.29], [-5.19, -6.041, -13.402], [-3.874, -2.374, -13.308], [-5.139, -4.098, -11.618], [-3.742, -6.483, -11.527], [-3.768, -0.397, -11.459], [-2.603, -3.267, -11.201], [-5.076, -0.972, -9.571], [-3.834, -5.343, -9.572], [-5.118, -4.51, -9.514], [-1.285, -1.692, -9.476], [-2.55, -4.489, -9.557], [-2.58, -0.926, -9.518], [-6.389, -5.324, -9.549], [-3.811, -1.789, -9.429], [-3.826, -6.328, -8.338], [-5.101, 0.007, -8.335], [-6.393, -6.324, -8.335], [-5.116, -7.204, -8.321], [-1.279, -2.702, -8.31], [-5.114, -3.604, -8.298], [-3.828, -2.739, -8.274], [-2.549, -3.614, -8.293], [-5.106, -0.893, -7.02], [-3.828, -5.418, -7.034], [-5.113, -4.522, -7.022], [-2.558, -0.89, -7.012], [-1.278, -1.783, -7.016], [-6.391, -5.418, -7.028], [-2.551, -4.517, -7.018], [-3.831, -1.798, -7.005], [-2.556, -7.221, -5.745], [-5.11, -3.618, -5.749], [-5.109, -7.219, -5.747], [-3.832, -6.318, -5.75], [-6.388, -6.322, -5.751], [-2.554, -3.614, -5.743], [-1.277, -2.708, -5.753], [-3.833, -2.709, -5.742], [-6.388, -5.42, -4.471], [-5.112, -0.905, -4.469], [-3.832, -5.416, -4.47], [-2.554, -0.898, -4.47], [-1.28, -1.807, -4.47], [-5.111, -4.516, -4.47], [-3.831, -1.805, -4.467], [-2.553, -4.516, -4.468], [-6.387, -6.323, -3.194], [-3.832, -6.323, -3.194], [-3.832, -2.71, -3.194], [-1.278, -2.71, -3.194], [-5.11, -3.613, -3.194], [-2.555, -3.613, -3.194], [-2.555, 0.0, -3.194], [0.0, 0.0, -3.194], [-5.11, -4.517, -1.916], [-2.555, -4.517, -1.916], [-2.555, -0.903, -1.916], [-5.11, -0.903, -1.916], [-3.832, -1.807, -1.916], [-1.278, -1.807, -1.916], [-3.832, -5.42, -1.916], [-6.387, -5.42, -1.916], [-3.832, -2.71, -0.639], [-1.278, -2.71, -0.639], [-3.832, -6.323, -0.639], [-6.387, -6.323, -0.639], [-2.555, 0.0, -0.639], [0.0, 0.0, -0.639], [-2.555, -3.613, -0.639], [-5.11, -3.613, -0.639], [-2.555, -0.903, 0.639], [-5.11, -0.903, 0.639], [-2.555, -4.517, 0.639], [-5.11, -4.517, 0.639], [-3.832, -5.42, 0.639], [-6.387, -5.42, 0.639], [-1.278, -1.807, 0.639], [-3.832, -1.807, 0.639], [-3.832, -6.323, 1.916], [-6.387, -6.323, 1.916], [-1.278, -2.71, 1.916], [-3.832, -2.71, 1.916], [-2.555, -3.613, 1.916], [-5.11, -3.613, 1.916], [0.0, 0.0, 1.916], [-2.555, 0.0, 1.916], [-2.555, -4.517, 3.194], [-5.11, -4.517, 3.194], [-5.11, -0.903, 3.194], [-2.555, -0.903, 3.194], [-1.278, -1.807, 3.194], [-3.832, -1.807, 3.194], [-6.387, -5.42, 3.194], [-3.832, -5.42, 3.194], [-3.831, -6.329, 4.459], [-6.39, -6.327, 4.468], [-5.11, -3.619, 4.468], [-5.111, -7.229, 4.474], [-3.833, -2.715, 4.467], [-2.554, -7.233, 4.472], [-1.278, -2.715, 4.464], [-2.555, -3.618, 4.475], [-5.11, -4.53, 5.736], [-3.83, -5.435, 5.737], [-5.11, -0.912, 5.752], [-2.558, -0.912, 5.755], [-3.832, -1.814, 5.749], [-1.28, -1.812, 5.745], [-6.39, -5.432, 5.749], [-2.555, -4.529, 5.751], [-5.114, -3.611, 6.978], [-2.56, -7.226, 7.02], [-3.831, -6.323, 7.008], [-5.108, -7.229, 7.029], [-1.277, -2.706, 7.021], [-2.55, -3.616, 7.033], [-3.832, -2.716, 7.027], [-6.391, -6.332, 7.032], [-5.114, -4.548, 8.268], [-3.818, -5.403, 8.3], [-1.268, -1.797, 8.33], [-6.404, -5.415, 8.32], [-3.842, -1.799, 8.335], [-5.109, -0.914, 8.328], [-2.549, -4.512, 8.335], [-2.558, -0.936, 8.354], [-5.104, -3.484, 9.258], [-5.088, -7.105, 9.502], [-3.839, -6.322, 9.472], [-2.593, -7.111, 9.484], [-1.222, -2.764, 9.565], [-3.885, -2.764, 9.592], [-6.395, -6.348, 9.564], [-2.543, -3.549, 9.599], [-1.378, -0.142, 11.572], [-5.204, -2.574, 11.595], [-2.697, -3.892, 11.722], [-6.441, -6.4, 11.738], [-6.286, -4.339, 13.498], [-2.601, -1.792, 13.519], [-3.876, -5.474, 13.53], [-5.084, -0.766, 13.573], [-1.421, -0.206, 15.41], [-2.684, -3.81, 15.37], [-6.438, -6.376, 15.439], [-5.149, -2.769, 15.439], [-2.596, -1.796, 17.223], [-3.868, -5.401, 17.222], [-5.179, -0.729, 17.317], [-6.459, -4.344, 17.307], [-5.097, -2.834, 18.503], [-6.374, -6.439, 18.51], [-3.736, -1.318, 19.692], [-5.007, -4.93, 19.7], [-1.214, -0.265, 19.785], [-2.481, -3.868, 19.791], [-5.028, -2.873, 21.584], [-6.322, -6.527, 21.573], [-2.401, -1.831, 21.622], [-3.657, -5.491, 21.611]]}}], "notes_on_the_results": {"notes": ["the search could add or remove atoms at the chemical potentials given, as if from a reservoir, and the interface energy includes what that gained; had the two crystals been their only source, with pure elements left over, the same cells would give 3.75 J/m², or less if those elements reacted in turn"]}, "run_times": ["structure search with the learned potential PET-MAD (162 atoms): 1,267 s on 16 vCPUs (AMD EPYC).", "r²SCAN relaxation in our DFT code (162 atoms): 637 s on 16 vCPUs (Intel Xeon).", "r²SCAN single point in our DFT code (162 atoms): 1,349 s on 16 vCPUs (Intel Xeon)."]}